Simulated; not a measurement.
{"formula": "Sr3LaFe4O12", "space_group": "Im-3m", "property": "relaxed structure and formation energy", "method": {"name": "r²SCAN+U (U = 2.5 eV on Fe)", "program": "dft", "known_error": "On oxides and halides with a U in our tests, it missed measured formation enthalpies by 0.03 eV per atom and volumes by 1% on average. Its competing phases and elements may have used any of our builds. Put on one zero, their energies agreed within 0.13 meV per atom in nine of ten, but about one magnetic run in fifty ended in another state."}, "notes": ["A learned potential took the relaxation's first steps, and DFT finished it. No distortion of lower symmetry was looked for, except any that an order of spins or orbitals brings, so the crystal may be unstable against one.", "The hull is built from a list of measured and predicted phases of these elements, in the same method. Most of those were relaxed by a learned potential and then loosely by DFT, which in a few left the potential's cell as it was.", "The energies of the metals with a U, and of O₂, F₂ and Cl₂, each have a shift that is fitted to measured formation enthalpies.", "The states at the Fermi level are averaged over about 0.1 eV.", "The formation energy is relative to fcc Sr (ferromagnetic in r²SCAN, unlike the real metal; the moments lower that metal by about 8 meV per Sr atom), double hcp La, Fe's fitted energy and O₂'s fitted energy.", "Our list of phases has no other structure of this formula, so none was compared.", "r²SCAN+U can choose the wrong magnetic order, or give one to a crystal that really has none."], "caution": "Some of these results are doubtful; see the notes after them.", "structure": {"cell": {"a": 7.74}, "sites": [["Sr", "6b", 0, 0.5, 0.5], ["La", "2a", 0, 0, 0], ["Fe", "8c", 0.25, 0.25, 0.25], ["O", "24h", 0, 0.2465, 0.2465]], "relaxed_in": "r²SCAN+U (U = 2.5 eV on Fe)", "before_relaxation": {"source": "a guess, made by putting other elements into another crystal's structure, and relaxing or resizing it with learned potentials", "space_group": "Im-3m", "cell": {"a": 7.69}, "sites": [["Sr", "6b", 0, 0.5, 0.5], ["La", "2a", 0, 0, 0], ["Fe", "8c", 0.25, 0.25, 0.25], ["O", "24h", 0, 0.2469, 0.2469]]}}, "values": {"formation_energy_eV_per_atom": -2.396, "energy_above_hull_meV_per_atom": 0, "band_gap_eV": 0.0, "states_at_fermi_level_per_eV_per_atom": 0.12, "unenhanced_sommerfeld_coefficient_mJ_per_K2_per_mol_of_atoms": 0.28, "density_g_per_cm3": 5.85, "volume_Å3_per_atom": 11.59, "magnetic_order": "ferromagnetic", "kind_of_order_is_decided_in_this_method": true, "net_moment_μB_per_formula_unit": 17.0, "dimensions_of_bonding": 3, "is_polar": false, "nearest_neighbours_Å": {"Fe–O": 1.94, "La–O": 2.7, "Sr–O": 2.74}, "neighbours": {"Sr": "12 O (8 at 2.74 and 4 at 2.78 Å) [SrO₁₂ cuboctahedron]", "La": "12 O at 2.70 Å [LaO₁₂ cuboctahedron]", "Fe": "6 O at 1.94 Å [FeO₆ octahedron]", "O": "2 Fe at 1.94 Å (178° apart), 1 La at 2.70 Å and 3 Sr (2 at 2.74 and 1 at 2.78 Å)"}, "shortest_distances_of_other_pairs_Å": {"Sr–Fe": 3.35, "La–Fe": 3.35, "Sr–Sr": 3.87, "Sr–La": 3.87, "Fe–Fe": 3.87}, "lowest_mixture_of_other_formulas": [{"formula": "Sr7LaFe8O24", "space_group": "Pm-3m", "share_of_atoms": 0.857, "formation_energy_eV_per_atom": -2.32, "structure_is_by_analogy": true}, {"formula": "LaFeO3", "space_group": "Pnma", "share_of_atoms": 0.143, "formation_energy_eV_per_atom": -2.848, "structure_is_from": "the Materials Project"}], "energy_above_that_mixture_meV_per_atom": -1}, "notes_on_the_results": {"notes": ["Through its 12 O, Sr shares faces with 4 Sr, 2 La and 8 Fe, and corners with 8 Sr and 4 La. Through its 12 O, La shares faces with 6 Sr and 8 Fe, and corners with 12 Sr. Through its 6 O, Fe shares faces with 6 Sr and 2 La, and corners with 6 Fe (Fe–O–Fe 178°).", "The relaxed crystal is itself among the listed phases, one built by analogy with a form of Sr₃LaMn₄O₁₂.", "The Fe ions lie on a symmetry axis and, by a rough count from the net moment, may have their d level partly filled, and no run started from a Jahn–Teller distortion that alternates from ion to ion. So r²SCAN+U could have missed a gap that needs such a distortion, or an order of the orbitals or charges.", "Occupations of the d shells' natural orbitals, out of 1 for each spin, with U = 2.5 eV on Fe: Fe, majority 1.00 × 3, 0.90 × 2 and minority 0.28 × 2, 0.15 × 3.", "The electrons with a U may settle in several states, and this is the lowest that a search found in this cell.", "The crystal comes out as a metal with its U, which suits insulators: a U favours moments, and an order of charges or orbitals that would open a gap can be missed."]}, "run_times": {"relaxation_and_ground_state": ["The learned potential PET-OMat, first guess at the structure, which DFT may not use (20 atoms): 9 s on 4 vCPUs (AMD EPYC).", "r²SCAN+U single point, 9 runs (20 atoms): from 9 s (5×5×5 k-mesh, light settings) to 20 s (108 k-points, spin-polarised, light settings) on 4 vCPUs (AMD EPYC), summing to 2.0 min.", "r²SCAN+U single point, 9 runs (spin-polarised): from 11 s (40 atoms, 54 k-points, light settings) to 88 s (80 atoms, 128 k-points) on 16 vCPUs (AMD EPYC), summing to 5.4 min.", "r²SCAN+U search for the lowest filling of the orbitals, 2 runs (20 atoms, 3×3×3 k-mesh, spin-polarised, light settings): 13 s each on 4 vCPUs (AMD EPYC).", "r²SCAN+U relaxation, 5 runs (spin-polarised): from 13 s (20 atoms, 6×6×6 k-mesh, 4 steps) to 93 s (40 atoms, 96 k-points, 5 steps) on 16 vCPUs, summing to 4.6 min.", "r²SCAN+U single point with band energies, 2 runs (20 atoms, 8×8×8 k-mesh, spin-polarised): 14 s (bands at 4 k-points) and 20 s (bands at 50 k-points) on 16 vCPUs (AMD EPYC).", "Together these used 3.0 vCPU-hours."]}}